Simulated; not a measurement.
{"fragment": "cyclo[C(O)CHCHCHCHCHCHCH]", "formula": "C8H7O", "face": "Cu(111)", "about": "Part of a network of reactions for the thermal atomic layer deposition of Cu on itself. The slab was cut from the crystal at rev-vdW-DF2's lattice (a = 3.608 Å), and is 6.2 Å thick, with its lowest 50% of atoms held. In rev-vdW-DF2's tests of this slab with Cl, CO and an adatom, a finer k-mesh than the energies' moved an energy of adsorption by up to 0.02 eV (1.4%), a wider cell (where the site was the same) by 0.03 eV (2.2%), and more held layers by 0.04 eV (3.0%), where the percentages are of those energies' mean size.", "method": "Plane-wave PAW DFT. rev-vdW-DF2 made the structures and vibrations, from starts that learned potentials proposed, and r²SCAN+rVV10, optB88-vdW and RPBE are single points on those structures. optB88-vdW is close kin to rev-vdW-DF2, so their agreement shows little, and RPBE has no dispersion, so it binds large fragments too weakly. A star marks what is adsorbed. Each fragment is alone in its cell on a clean face, where a film that grows is crowded and rough. Energies are electronic, with no zero-point energy unless they say so. The slab is Cu64, with its lowest 32 atoms held, in a cell of 0.90 nm² by 22.5 Å, with a dipole correction. Its k-mesh is 2×2 shifted for structures and 4×4 shifted for energies, which are extrapolated from a Gaussian smearing of 0.2 eV. Each energy had a search for lower electronic states. rev-vdW-DF2's also tested for a magnet, and the other methods have spin only where it found one. Free molecules and solids were relaxed in rev-vdW-DF2 too, in cells and meshes of their own, and each method has one cutoff for them and the slab. Atoms count as bonded within 1.22 times the sum of their covalent radii plus 0.1 Å, and hollows of different stacking aren't told apart. Wavenumbers are with the slab held still, so by the reduced mass the stretch of a bond to one of its atoms is too low, by up to about half where that atom is much the lighter.", "search": "The learned potential PET-MAD relaxed 112 starts, which were made by docking it at random sites. It then tried 96 changes to the lowest. Another learned potential relaxed 144 more starts. DFT relaxed 5 of the proposed structures.", "known_errors": ["Against 9 binding energies of H, O and small molecules on Ru, Rh and Ir, derived from measurements, the mean absolute error was 0.33 eV (29% of the mean size) in rev-vdW-DF2, 0.49 (43%) in r²SCAN+rVV10, 0.33 (29%) in optB88-vdW and 0.29 (25%) in RPBE. In rev-vdW-DF2, all of them were too strong. RPBE's error is mostly that of NH₃ and two alkanes, which it binds too weakly or not at all. In rev-vdW-DF2, 7 differences between them of over 0.2 eV (0.61 on average) were 25% off, and 100% had the right sign. So rev-vdW-DF2 missed our pass mark (0.2 eV and 25%, with differences under 50% off and 85% right in sign). Trends between faces are barely tested. No measured case had a halogen, a precursor or a large ligand, or was on Mo or a compound.", "A random 75 early fragments were searched again, about three times as hard and from another seed. In rev-vdW-DF2 that found a state over 0.1 eV lower (3% of a mean formation energy) in 6 of them, by at most 0.8 eV. The larger ones among them had had about 50 to 65 starts on PET-MAD, where later ones have 112."], "first_starts_that_became_something_else_on_PET-MAD": {"[O][C]1[CH][CH][CH]2[CH][CH][CH][CH]12*": 2, "[O][C]12[CH][CH][CH][CH][CH]1[CH][CH]2*": 1, "[CH]1[CH][C]2[CH][CH][CH][CH]([CH]1)[O]2*": 1, "[O][C]1[CH][CH][CH][CH]2[CH][CH][CH]12*": 1, "others": 2}, "formation_energy_eV": {"reaction": "H2O(g) + 8 CH4(g) → cyclo[C(O)CHCHCHCHCHCHCH]* + 13.5 H2(g)", "rev-vdW-DF2": 9.73, "r²SCAN+rVV10": 10.32, "optB88-vdW": 9.65, "RPBE": 12.94, "range": "3.29 eV, 31% of their mean size (0.67 eV without RPBE)", "signs": "agree"}, "in_rev-vdW-DF2": {"bonded": "O to 2 Cu; C to 1 Cu (×8)", "bonds_to_the_slab_Å": {"O1–Cu(s)": [2.11, 2.12], "C2–Cu(s)": [2.2], "C3–Cu(s)": [2.33], "C5–Cu(s)": [2.33], "C7–Cu(s)": [2.26], "C9–Cu(s)": [2.25], "C11–Cu(s)": [2.33], "C13–Cu(s)": [2.34], "C15–Cu(s)": [2.29]}, "own_bonds_Å": {"O1–C2": 1.35, "C2–C3": 1.45, "C3–C5": 1.4, "C5–C7": 1.43, "C7–C9": 1.42, "C9–C11": 1.44, "C11–C13": 1.4, "C2–C15": 1.43, "C13–C15": 1.44}, "bader_charge_e": -0.96, "bader_charges_e": {"O1": -1.07, "C2": 0.51, "C3": -0.1, "C5": -0.07, "C7": -0.1, "C9": -0.1, "C11": -0.08, "C13": -0.07, "C15": -0.13}, "work_function_eV": {"clean": 5.02, "with_it": 4.27}, "d_band_centre_of_the_bonded_atoms_when_clean_eV": -2.44, "largest_move_of_a_slab_atom_Å": 0.18, "wavenumbers_cm-1": "56 90 95 169 180 205 236 241 292 305 342 453 471 505 572 615 696 721 743 746 792 809 821 860 877 886 929 942 1108 1125 1182 1276 1293 1306 1379 1401 1403 1439 1450 1483 1495 2953 3000 3014 3037 3041 3051 3056", "poses_and_their_eV_above_it_on_the_structures_mesh": [["O to 2 Cu; C to 1 Cu (×8)", 0.0], ["O to 2 Cu; C to 1 Cu (×8)", 0.06], ["O to 1 Cu; C to 1 Cu (×4)", 0.07], ["O to 2 Cu; C to 1 Cu (×8)", 0.08], ["O to 1 Cu; C to 1 Cu (×5)", 0.08]], "structure_Å": "O1 0.00 0.00 1.69; C2 0.20 -1.31 1.98; C3 1.60 -1.62 2.25; H4 2.15 -0.71 2.51; C5 2.33 -2.81 2.36; H6 3.36 -2.65 2.68; C7 2.00 -4.20 2.22; H8 2.89 -4.84 2.35; C9 0.81 -4.95 2.19; H10 1.00 -6.03 2.29; C11 -0.59 -4.65 2.36; H12 -1.17 -5.53 2.66; C13 -1.32 -3.46 2.36; H14 -2.36 -3.58 2.66; C15 -0.98 -2.10 2.05; H16 -1.86 -1.43 2.11; Cu(s) -1.30 0.21 0.04; Cu(s) 1.28 0.24 0.03; Cu(s) -0.06 -2.10 -0.05; Cu(s) 2.54 -2.06 0.16; Cu(s) 1.31 -4.38 0.07; Cu(s) -1.32 -4.32 0.18"}, "run_times": ["a search for a fragment's poses with the learned potential PET-MAD (80 atoms): 562 s on 16 vCPUs (AMD EPYC).", "relaxations with a learned potential, and not DFT (80 atoms): 18 s on one shared H100.", "rev-vdW-DF2 relaxation of a slab, 6 runs (64 to 80 atoms): 33 to 531 s each on 16 vCPUs (AMD EPYC, Intel Xeon).", "rev-vdW-DF2 single point on a slab, with a search for lower electronic states, 4 runs (64 to 80 atoms): 61 to 983 s each on 16 vCPUs (AMD EPYC, Intel Xeon).", "r²SCAN+rVV10 single point on a slab, with a search for lower electronic states, 2 runs (64 to 80 atoms): 156 to 288 s each on 16 vCPUs (AMD EPYC, Intel Xeon).", "optB88-vdW single point on a slab, with a search for lower electronic states, 2 runs (64 to 80 atoms): 51 to 363 s each on 16 vCPUs (AMD EPYC, Intel Xeon).", "RPBE single point on a slab, with a search for lower electronic states, 2 runs (64 to 80 atoms): 42 to 99 s each on 16 vCPUs (AMD EPYC, Intel Xeon).", "rev-vdW-DF2 force constants of an adsorbate by finite differences in the DFT code, 3 runs (80 atoms): 388 to 1,557 s each on 16 vCPUs (AMD EPYC, Intel Xeon)."]}